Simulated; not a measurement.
{"formula": "Ra2GdUO6", "space_group": "Fm-3m", "property": "refractive index and optical absorption", "method": {"name": "r²SCAN+U by independent particles, moved to HSE06's gap, without excitons, local fields, phonons or spin–orbit coupling", "program": "dft", "known_error": "We have no test on magnets, and in our tests on 54 other crystals with direct gaps over 1.2 eV, it missed the refractive index measured below the gap by 3% on average."}, "notes": ["Spin–orbit coupling, which is left out, splits a partly filled f shell, and may change the gap and this spectrum markedly.", "The onsets share the error of HSE06's gap. We have no test on such magnets, and in our tests on four magnetic dioxides of actinides HSE06 missed the measured gap by 0.3 eV on average.", "The remaining notes are on the crystal's structure and ground state.", "Nearly all the compounds of Ra from which the hull is built are copies of like elements' compounds, so a missing competing phase is likelier than usual.", "The ground state's moments on uranium are the spins alone, without the orbital moments that spin–orbit coupling brings. The real moments on uranium, and their order, may be quite different, or they may vanish.", "In our tests on UO₂, CeO₂ and CeF₃, the gap in r²SCAN+U was about 1 to 3 eV too narrow (against the measured gaps in Chen and Kaltsoyannis, J. Phys. Chem. C 126, 11426, 2022; Lukens et al., Chemical Science, 2023; and Itoh et al., Journal of Luminescence, 2009).", "With spin–orbit coupling a gap in r²SCAN+U is usually too narrow, so it needn't be nearer the real one than the gap without.", "r²SCAN+U can choose the wrong magnetic order, or give one to a crystal that really has none."], "caution": "The crystal's structure or ground state is in some doubt; see the notes after the results.", "values": {"refractive_index_at_long_wavelengths": 2.0, "electronic_permittivity": 4.02, "refractive_index_at_589_nm": 2.04, "abbe_number": 38, "onset_of_direct_absorption_at_1_per_μm_eV": 5.38, "onset_above_band_gap_eV": 1.31, "onset_of_direct_absorption_at_10_per_μm_eV": 5.63, "direct_absorption_at_589_nm_per_μm": 0, "efficiency_of_an_ideal_solar_cell_0.5_μm_thick_by_direct_absorption_percent": 0.0}, "structure": {"cell": {"a": 8.876}, "sites": [["Ra", "8c", 0.25, 0.25, 0.25], ["Gd", "4a", 0, 0, 0], ["U", "4b", 0.5, 0.5, 0.5], ["O", "24e", 0.2572, 0, 0]], "relaxed_in": "r²SCAN+U (U = 1 eV on uranium)", "starting_structure": "a guess, made by putting other elements into another crystal's structure, with its cell estimated from like compounds, by learned potentials and a fit to DFT's volumes"}, "ground_state": {"method": "r²SCAN+U", "program": "dft", "energy_above_hull_meV_per_atom": 0, "magnetic_order": "antiferromagnetic", "kind_of_order_is_decided_in_this_method": false}, "notes_on_the_results": {"notes": ["Every transition is moved up by 1.20 eV, which makes the least direct gap 4.08 eV, as in HSE06. That is also its band gap, to within 0.02 eV.", "The transition across r²SCAN+U's least direct gap is forbidden or nearly so: its Kane energy 2|p|²/m is under 0.01 eV. The first transition at that point whose mean Kane energy is 1 eV or more lies 1.88 eV higher.", "Direct absorption that is under 1 per μm, but can still matter in a thick piece, begins at the least direct gap of 4.08 eV.", "The polarisations' onsets lie close together: their spread, from where one reaches 1 per μm to where all do, is 0.01 eV.", "Up to 11 eV, the mean ε₂, smoothed by 0.1 eV, has peaks of 3.5 at 6.1 eV, 3.2 at 6.8 eV, 7.4 at 8.7 eV and 3.4 at 10.8 eV.", "In a magnet one shift for all transitions is crude, and those within an ion's own shell, which colour many such crystals, are missing. With uranium, spin–orbit coupling could lower the edge by anything from almost nothing to about 1.2 eV, and no value from this spectrum is corrected for that. If p, d or f levels of uranium form a band edge, spin–orbit coupling mixes them, which can brighten a weak or forbidden transition, though not one that parity forbids. r²SCAN+U misplaces the f levels of Gd and uranium, so the transitions from or to them are unreliable.", "The remaining notes are on the crystal's structure and ground state.", "The magnetic order is undecided, since the lowest states are too close to rank with confidence."]}, "run_times": {"this_property": ["HSE06 single point with band energies, 2 runs (20 atoms, 16 k-points, bands at 3 k-points, spin-polarised): 5.3 to 5.7 min each on 32 vCPUs (Intel Xeon).", "PBEsol+U single point, 2 runs (20 atoms, 16 k-points, spin-polarised): 21 to 49 s each on 4 vCPUs (Intel Xeon).", "PBEsol+U search for the lowest filling of the orbitals (20 atoms, 16 k-points, spin-polarised, light settings): 56 s on 4 vCPUs (Intel Xeon).", "r²SCAN+U single point with independent-particle optics, 2 runs (20 atoms, 108 k-points, spin-polarised): 63 s (1 k-point for the optics, 103 empty bands) and 29 min (138 empty bands, k·p interpolation between the k-points) on 16 vCPUs (Intel Xeon).", "Together these used 14 vCPU-hours."]}}